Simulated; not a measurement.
{"formula": "Sc12AgAl3", "space_group": "P4/mmm", "property": "plasma frequency and Fermi velocity", "method": {"name": "r²SCAN", "program": "The DFT code and BoltzTraP2 26.3.1", "known_error": "In our tests on 28 metals, its plasma frequencies missed the measured ones by 13% in the median and were mostly too high, most of all in the magnets Fe and FeSn, at 1.7 and 2.6 times the measured."}, "notes": ["BoltzTraP2 interpolated the bands from 1012 irreducible k-points. The sums over the Fermi surface are at 300 K, without spin–orbit coupling. The plasma frequency is Drude's, unscreened. All electrons are taken to have one mean free path λ, which isn't calculated. Correlations that make electrons heavier are left out.", "These are the figures of the magnetic order that is given, and can change much with that order.", "The remaining notes are on the crystal's structure and ground state.", "r²SCAN can give a metal moments that are too large, or that the real one lacks, and can choose the wrong order."], "values": {"plasma_frequency_eV": 2.21, "rms_fermi_velocity_1e5_m_per_s": 2.17, "resistivity_times_mean_free_path_1e-16_ohm_m2": 24.7, "lowest_plasma_frequency_eV": 1.81, "highest_plasma_frequency_eV": 2.38, "resistivity_times_mean_free_path_along_best_axis_1e-16_ohm_m2": 21.5, "resistivity_times_mean_free_path_along_worst_axis_1e-16_ohm_m2": 35.2, "spin_polarisation_of_current_percent": 5}, "structure": {"cell": {"a": 4.429, "c": 17.876}, "sites": [["Sc", "1a", 0, 0, 0], ["Sc", "1b", 0, 0, 0.5], ["Sc", "2g", 0, 0, 0.2501], ["Sc", "4i", 0, 0.5, 0.1272], ["Sc", "4i", 0, 0.5, 0.3757], ["Ag", "1c", 0.5, 0.5, 0], ["Al", "1d", 0.5, 0.5, 0.5], ["Al", "2h", 0.5, 0.5, 0.2503]], "relaxed_in": "r²SCAN", "starting_structure": "a calculated one from the Alexandria database"}, "ground_state": {"method": "r²SCAN", "program": "dft", "energy_above_hull_meV_per_atom": 56, "magnetic_order": "ferromagnetic"}, "notes_on_the_results": {"notes": ["The plasma frequency is 2.38 eV in the ab plane and 1.81 along c, with a root mean square of 2.21.", "The resistivity times λ is 21.5 × 10⁻¹⁶ Ω m² in the ab plane and 35.2 along c, with a harmonic mean of 24.7.", "The mean plasma frequency is 1.60 eV for the majority spin and 1.53 eV for the minority spin, which add in squares. In these sums the two spins have 0.67 and 0.20 states per eV and atom, with root-mean-square velocities of 1.78 and 3.15 × 10⁵ m/s. With one relaxation time, the current's spin polarisation is 5%, in favour of the majority spin."]}, "run_times": {"this_property": ["r²SCAN single point with band energies, 10 runs (16 atoms, 676 k-points, spin-polarised): from 59 s (bands at 77 k-points) to 2.1 min (bands at 320 k-points) on 16 vCPUs (AMD EPYC), summing to 15 min.", "BoltzTraP2, band interpolation and Boltzmann transport, 5 runs (16 atoms): from 4 s (28 bands, 40 irreducible k-points) to 14 s (28 bands, 1,012 irreducible k-points) on 4 vCPUs (Intel Xeon), summing to 34 s.", "Together these used 4.0 vCPU-hours."]}}